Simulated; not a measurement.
{"formula": "LiYAuAl", "space_group": "F-43m", "property": "effective masses", "method": {"name": "r²SCAN without spin–orbit coupling or phonons, as the bare bands' conductivity masses, averaged over each edge's carriers at 300 K", "program": "The DFT code and BoltzTraP2 26.3.1", "known_error": "In our tests against HSE06 with spin–orbit coupling, r²SCAN's mean masses were 8% off for the electrons of 12 semiconductors and 13% off for the holes of nine, which were mostly too light."}, "notes": ["The distance to the next band is the least at one k-point, among the states within 0.1 eV of the edge.", "Spin–orbit coupling on its heavy atoms can change the masses markedly.", "Coordinates of k are in the reciprocal axes of the conventional cell.", "The remaining notes are on the crystal's structure and ground state.", "In an intermetallic compound, boride, carbide or silicide of a transition metal, the gap in r²SCAN can be too wide as well as too narrow."], "values": {"electron_mass_mₑ": 0.53, "electron_density_of_states_mass_mₑ": 1.8, "effective_density_of_conduction_states_at_300_K_per_cm3": 6.3e+19, "conduction_bottom_at": "X", "distance_to_the_next_conduction_band_eV": 2.08, "hole_mass_mₑ": 0.34, "hole_density_of_states_mass_mₑ": 1.9, "effective_density_of_valence_states_at_300_K_per_cm3": 6.4e+19, "valence_top_at": "near k = (0.31, 0.31, 0)", "distance_to_the_next_valence_band_eV": 0.65}, "structure": {"cell": {"a": 6.663}, "sites": [["Li", "4a", 0, 0, 0], ["Y", "4c", 0.25, 0.25, 0.25], ["Au", "4b", 0.5, 0.5, 0.5], ["Al", "4d", 0.75, 0.75, 0.75]], "relaxed_in": "r²SCAN", "starting_structure": "a calculated one from the Open Quantum Materials Database"}, "ground_state": {"method": "r²SCAN", "program": "dft", "energy_above_hull_meV_per_atom": 0, "magnetic_order": "none"}, "run_times": {"this_property": ["r²SCAN single point with band energies, 7 runs (4 atoms, 7×7×7 k-mesh): from 3 s (bands at 1 k-point) to 10 s (bands at 320 k-points) on 4 vCPUs (Intel Xeon), summing to 54 s.", "BoltzTraP2, band interpolation and Boltzmann transport (4 atoms, 4 bands, 638 irreducible k-points): 41 s on 4 vCPUs (AMD EPYC).", "Together these used 6.3 vCPU-minutes."]}}